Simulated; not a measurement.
{"formula": "FeNb2Se4", "space_group": "C2/m", "property": "altermagnetism and spin splitting", "method": {"name": "r²SCAN", "program": "dft", "known_error": "Its classing of a given order agreed with a second analysis for all 137 antiferromagnets in our tests, so it is as sure as the calculated order and structure."}, "notes": ["The remaining notes are on the crystal's structure and ground state.", "Without a U, r²SCAN can turn an insulating sulfide or selenide with moments into a metal, as r²SCAN did GaV₄S₈ in our tests, though most such metals had no gap in HSE06 either.", "r²SCAN can give a metal moments that are too large, or that the real one lacks, and can choose the wrong order.", "r²SCAN puts the magnetic metals Cr, Fe and Co too low in energy beside many of their compounds, so this crystal's energy above the hull may be too high."], "structure": {"cell": {"a": 13.887, "b": 3.508, "c": 6.327, "beta": 116.1}, "sites": [["Fe", "2a", 0, 0, 0], ["Nb", "4i", 0.2554, 0, 0.3161], ["Se", "4i", 0.1026, 0, 0.4428], ["Se", "4i", 0.3627, 0, 0.0251]], "relaxed_in": "r²SCAN", "starting_structure": "a calculated one from the Alexandria database"}, "values": {"is_altermagnet": false, "largest_spin_moment_within_a_sphere_μB": 3.24}, "ground_state": {"method": "r²SCAN", "program": "dft", "energy_above_hull_meV_per_atom": 62, "magnetic_order": "antiferromagnetic"}, "notes_on_the_results": {"notes": ["In the calculated order, spins are parallel out to 3.51 Å, and opposed in all of the Fe–Fe pairs at 6.33 Å and in none at 7.02 Å. The real crystal's pattern can be another.", "It isn't an altermagnet, since a translation takes one spin's atoms to the other's, which makes the two spins' bands the same at every k-point. None of the orders that were searched is one."]}}